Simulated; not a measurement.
{"formula": "La4SnBi2Te", "space_group": "I-4m2", "property": "optical response and colour of a metal", "method": {"name": "r²SCAN+rVV10", "program": "dft", "known_error": "In our tests on 21 metals, its reflectance near 633 nm missed the measured one by 4 percentage points in the median, but by 19 to 28 in copper, TiN and AuAl₂, and in an earlier test by 38 in VN."}, "notes": ["The spectrum is that of independent particles, without local fields or spin–orbit coupling. The free electrons' damping isn't calculated, but taken as 0.1 eV. The transitions between bands are smeared by 0.1 eV, and their lifetimes, which would smooth peaks and dips, are left out.", "A reflectance is a flat surface's at normal incidence, and the colour is that of its mirror reflection in daylight. They and ε are means over polarisations. The film is free-standing and has that mean ε, and the sunlight is AM1.5G. The sphere is far smaller than the wavelength, and a value for a range is a mean over photon energy.", "r²SCAN+rVV10 misplaces the f levels of La, so the transitions from or to them are unreliable."], "caution": "Some of these results are doubtful; see the notes after them.", "values": {"unscreened_plasma_energy_of_free_electrons_eV": null, "polarisation_of_plasmon_and_onset": "none, as they are those of the mean ε", "lowest_plasmon_eV": null, "interband_onset_eV": null, "reflectance_percent": {"450 nm": 37, "550 nm": 36, "633 nm": 36, "650 nm": 36}, "permittivity_at_633_nm": {"ε1": 8.0, "ε2": 10}, "interband_ε2": {"0.5 eV": 29, "0.75 eV": 16, "1 eV": 13, "1.25 eV": 12, "1.5 eV": 11, "2 eV": 10, "3 eV": 11, "5 eV": 8.1}, "colour_CIELAB": {"L*": 67, "a*": 1, "b*": -1, "C*": 2}, "sunlight_absorbed_by_an_opaque_piece_percent": 61, "daylight_through_a_10_nm_film_percent": 40, "width_of_hyperbolic_range_eV": 0.0, "absorption_of_a_small_sphere_in_water_um2_per_um3": {"400 to 700 nm": 13, "700 to 1350 nm": 6.4}, "mean_interband_ε2_from_800_to_2500_nm": 15}, "structure": {"cell": {"a": 6.573, "c": 13.15}, "sites": [["La", "4e", 0, 0, 0.2474], ["La", "4f", 0, 0.5, 0.0011], ["Sn", "2a", 0, 0, 0], ["Bi", "2b", 0, 0, 0.5], ["Bi", "2c", 0, 0.5, 0.25], ["Te", "2d", 0, 0.5, 0.75]], "relaxed_in": "r²SCAN+rVV10", "starting_structure": "a calculated one from the Alexandria database"}, "ground_state": {"method": "r²SCAN+rVV10", "program": "dft", "energy_above_hull_meV_per_atom": 12, "magnetic_order": "none"}, "notes_on_the_results": {"notes": ["In this method it is a semimetal, whose few free carriers depend on how the Fermi level is smeared. Their plasma energy comes out about 1.4 eV, which is too rough to count as a value, and the plasmon gets none either.", "The mean ε₂ of the transitions between bands is already over 1 at 0.3 eV, the lowest energy that is looked at, so no onset is given.", "The absorption of a small sphere of it in water has no strong, clear peak between 0.5 and 5 eV, but rises to 59 μm² per μm³ by 5 eV. The sphere's plasmon needs ε₁ near −3.5 and a small ε₂.", "From 4.96 eV to 5.26 eV, ε₁ is negative for one polarisation and positive for another, and that is the widest of several such stretches. But to count as hyperbolic it has to be larger in size than ε₂ in both, and no such range is 0.05 eV wide. Within that stretch it comes nearest at 5.07 eV, where ε is −0.74 + 8.1i across c and 0.71 + 7.6i along c."]}, "run_times": {"this_property": ["r²SCAN+rVV10 single point with independent-particle optics (8 atoms, 200 k-points, 100-point k-mesh for the optics, 177 bands, k·p interpolation between the k-points): 86 s on 4 vCPUs (AMD EPYC)."]}}